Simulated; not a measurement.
{"formula": "Sc2Mn3RhSi4", "space_group": "P-4m2", "property": "relaxed structure and formation energy", "method": {"name": "r²SCAN", "program": "dft", "known_error": "On magnetic metals in our tests, it missed measured formation enthalpies by 0.08 eV per atom and volumes by 2% on average. Its competing phases and elements may have used any of our builds. Put on one zero, their energies agreed within 0.13 meV per atom in nine of ten, but about one magnetic run in fifty ended in another state."}, "notes": ["A learned potential took the relaxation's first steps, and DFT finished it. No distortion of lower symmetry was looked for, except any that an order of spins or orbitals brings, so the crystal may be unstable against one.", "The hull is built from a list of measured and predicted phases of these elements, in the same method. Most of those were relaxed by a learned potential and then loosely by DFT, which in a few left the potential's cell as it was.", "In our tests the cohesive energies of 22 transition metals missed by 0.4 eV per atom on average, and a compound carries its elements' errors in proportion.", "The states at the Fermi level are averaged over about 0.1 eV.", "A label such as Mn1 counts that element's sites, in the structure's order.", "The formation energy is relative to hcp Sc (ferromagnetic in r²SCAN, unlike the real metal; the moments lower that metal by about 40 meV per Sc atom), antiferromagnetic δ-Mn (lower in r²SCAN than its usual form), fcc Rh and diamond Si.", "Our list of phases has no other structure of this formula, so none was compared.", "r²SCAN can give a metal moments that are too large, or that the real one lacks, and can choose the wrong order."], "structure": {"cell": {"a": 3.804, "c": 10.345}, "sites": [["Sc", "2g", 0, 0.5, 0.2462], ["Mn", "1a", 0, 0, 0], ["Mn", "1b", 0.5, 0.5, 0], ["Mn", "1c", 0.5, 0.5, 0.5], ["Rh", "1d", 0, 0, 0.5], ["Si", "2g", 0, 0.5, 0.6392], ["Si", "2g", 0, 0.5, 0.8649]], "relaxed_in": "r²SCAN", "before_relaxation": {"source": "a calculated one, made by putting other elements into a structure from the Materials Project or the Crystallography Open Database and relaxing it with the learned potential PET-OMat", "space_group": "P-4m2", "cell": {"a": 3.834, "c": 10.211}, "sites": [["Sc", "2g", 0, 0.5, 0.2472], ["Mn", "1a", 0, 0, 0], ["Mn", "1b", 0.5, 0.5, 0], ["Mn", "1c", 0.5, 0.5, 0.5], ["Rh", "1d", 0, 0, 0.5], ["Si", "2g", 0, 0.5, 0.6372], ["Si", "2g", 0, 0.5, 0.8667]]}}, "values": {"formation_energy_eV_per_atom": -0.694, "energy_above_hull_meV_per_atom": 25, "cohesive_energy_eV_per_atom": 4.88, "band_gap_eV": 0.0, "states_at_fermi_level_per_eV_per_atom": 0.35, "unenhanced_sommerfeld_coefficient_mJ_per_K2_per_mol_of_atoms": 0.83, "density_g_per_cm3": 5.21, "volume_Å3_per_atom": 14.97, "magnetic_order": "ferrimagnetic", "kind_of_order_is_decided_in_this_method": true, "net_moment_μB_per_formula_unit": 1.4, "dimensions_of_bonding": 3, "is_polar": false, "nearest_neighbours_Å": {"Si–Si": 2.33, "Mn–Si": 2.36, "Rh–Si": 2.39, "Sc–Si": 2.92}, "neighbours": {"Sc": "8 Si (4 at 2.92 and 4 at 2.94 Å), 6 Mn (4 at 3.18 and 2 at 3.24 Å) and 2 Rh at 3.24 Å", "Mn1 and Mn2": "4 Si at 2.36 Å, 4 Mn at 2.69 Å and 4 Sc at 3.18 Å [distorted cuboctahedron]", "Mn3": "4 Si at 2.39 Å, 4 Rh at 2.69 Å and 4 Sc at 3.24 Å [distorted cuboctahedron]", "Rh": "4 Si at 2.39 Å, 4 Mn at 2.69 Å and 4 Sc at 3.24 Å [distorted cuboctahedron]", "Si1": "1 Si at 2.33 Å, 2 Mn at 2.39 Å, 2 Rh at 2.39 Å and 4 Sc at 2.94 Å", "Si2": "1 Si at 2.33 Å, 4 Mn at 2.36 Å and 4 Sc at 2.92 Å"}, "shortest_distances_of_other_pairs_Å": {"Sc–Sc": 3.8, "Rh–Rh": 3.8}, "lowest_mixture_of_other_formulas": [{"formula": "Mn5Si3", "space_group": "P6_3/mcm", "share_of_atoms": 0.48, "formation_energy_eV_per_atom": -0.378, "structure_is_from": "the Materials Project"}, {"formula": "Sc3RhSi3", "space_group": "Pnma", "share_of_atoms": 0.28, "formation_energy_eV_per_atom": -1.013, "structure_is_from": "the Materials Project"}, {"formula": "Sc3Rh2Si4", "space_group": "Pnma", "share_of_atoms": 0.18, "formation_energy_eV_per_atom": -1.018, "structure_is_by_analogy": true}, {"formula": "ScRhSi", "space_group": "Pnma", "share_of_atoms": 0.06, "formation_energy_eV_per_atom": -1.174, "structure_is_from": "the Materials Project"}], "energy_above_that_mixture_meV_per_atom": 25}, "run_times": {"relaxation_and_ground_state": ["r²SCAN single point, 13 runs (10 atoms): from 11 s (300 k-points, light settings) to 50 s (588 k-points, spin-polarised) on 4 vCPUs (AMD EPYC), summing to 5.2 min.", "r²SCAN single point, 13 runs (spin-polarised): from 19 s (20 atoms, 150 k-points, light settings) to 48 s (20 atoms, 400 k-points) on 16 vCPUs (AMD EPYC), summing to 5.8 min.", "r²SCAN relaxation, 5 runs (spin-polarised): from 16 s (10 atoms, 256 k-points, 5 steps) to 43 s (20 atoms, 120 k-points, 7 steps) on 16 vCPUs (AMD EPYC), summing to 1.9 min.", "r²SCAN single point with band energies (10 atoms, 800 k-points, bands at 156 k-points, spin-polarised): 34 s on 16 vCPUs (AMD EPYC).", "Together these used 2.5 vCPU-hours."]}}